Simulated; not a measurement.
{"formula": "CsReO4", "space_group": "Pnma", "property": "relaxed structure and formation energy", "method": {"name": "r²SCAN", "program": "our DFT code", "known_error": "On oxides and halides in our tests, it missed measured formation enthalpies by 0.07 eV per atom and volumes by 1% on average. Its competing phases and elements may have used any of our builds. Put on one zero, their energies agreed within 0.13 meV per atom in nine of ten, but about one magnetic run in fifty ended in another state."}, "notes": ["A learned potential took the relaxation's first steps, and DFT finished it. No distortion of lower symmetry was looked for, except any that an order of spins or orbitals brings, so the crystal may be unstable against one.", "The values with spin–orbit coupling rest on a further run, with no atom moved. All the others leave it out. In our tests on six compounds, our DFT code and VASP differed by 0.01 eV per atom on average in the coupling's effect on the formation energy.", "The hull is built from a list of measured and predicted phases of these elements, in the same method. Most of those were relaxed by a learned potential and then loosely by DFT, which in a few left the potential's cell as it was.", "In our tests the cohesive energies of 22 transition metals missed by 0.4 eV per atom on average, and a compound carries its elements' errors in proportion.", "A label such as O1 counts that element's sites, in the structure's order.", "The formation energy is relative to bcc Cs, hcp Re and O₂ molecules.", "The gap in r²SCAN is typically 20 to 30% too narrow, by our tests."], "values": {"formation_energy_eV_per_atom": -2.056, "energy_above_hull_meV_per_atom": 0, "cohesive_energy_eV_per_atom": 5.32, "band_gap_eV": 4.94, "gap_is_direct": false, "least_direct_gap_eV": 4.97, "density_g_per_cm3": 5.15, "volume_Å3_per_atom": 20.57, "magnetic_order": "none", "formation_energy_with_spin_orbit_eV_per_atom": -2.044, "band_gap_with_spin_orbit_eV": 4.91, "least_direct_gap_with_spin_orbit_eV": 4.94, "dimensions_of_bonding": 3, "is_polar": false, "nearest_neighbours_Å": {"Re–O": 1.73, "Cs–O": 3.11}, "neighbours": {"Cs": "10 O at 3.11 to 3.57 Å [3 more O at 3.94 to 4.02 Å]", "Re": "4 O at 1.73 Å [ReO₄ tetrahedron]", "O1": "1 Re at 1.73 Å and 1 Cs at 3.11 Å", "O2": "1 Re at 1.73 Å and 3 Cs (1 at 3.17 and 2 at 3.26 Å)", "O3": "1 Re at 1.73 Å and 3 Cs (1 at 3.14, 1 at 3.18 and 1 at 3.57 Å)"}, "lowest_mixture_of_other_formulas": [{"formula": "Cs3Re2O8", "space_group": "R-3m", "share_of_atoms": 0.722, "formation_energy_eV_per_atom": -1.999, "structure_is_by_analogy": true}, {"formula": "Re2O7", "space_group": "P2_12_12_1", "share_of_atoms": 0.25, "formation_energy_eV_per_atom": -1.64, "structure_is_from": "the Materials Project"}, {"formula": "O2", "space_group": "C2/m", "share_of_atoms": 0.028, "formation_energy_eV_per_atom": -0.028, "structure_is_from": "the Materials Project"}], "energy_above_that_mixture_meV_per_atom": -202}, "measured": ["Measured: density 4.99 g/cm³ (orthorhombic H0_4).", "Measured: formation enthalpy -1076 kJ/mol (298 K)."], "structure": {"cell": {"a": 5.719, "b": 6.04, "c": 14.295}, "sites": [["Cs", "4c", 0.0267, 0.25, 0.1286], ["Re", "4c", 0.4543, 0.25, 0.882], ["O", "4c", 0.1266, 0.25, 0.5187], ["O", "4c", 0.1615, 0.25, 0.9136], ["O", "8d", 0.0134, 0.0163, 0.6836]], "relaxed_in": "r²SCAN", "before_relaxation": {"source": "a calculated one from the Materials Project", "space_group": "Pnma", "cell": {"a": 5.687, "b": 6.05, "c": 14.242}, "sites": [["Cs", "4c", 0.0282, 0.25, 0.1277], ["Re", "4c", 0.4527, 0.25, 0.8812], ["O", "4c", 0.122, 0.25, 0.517], ["O", "4c", 0.1546, 0.25, 0.9109], ["O", "8d", 0.0158, 0.0149, 0.6847]]}}, "notes_on_the_results": {"notes": ["Another structure of this formula, one built by analogy with a form of RbReO₄, in space group I4_1/a, lies 2 meV per atom above the crystal, which counts as a tie, and its volume is about 4% larger.", "The relaxed crystal is itself among the listed phases, one from the Materials Project, and the Materials Project or the COD lists a sample in its space group.", "No moments survive from a start with parallel spins.", "The band gap is indirect, from a point near k = (0.32, 0, 0) to Γ. The least direct gap lies at Γ. Here k is in the reciprocal axes of the conventional cell."]}, "run_times": {"relaxation_and_ground_state": ["Our DFT code, r²SCAN single point, 2 runs (24 atoms, 18 k-points): 12 s and 15 s (spin-polarised) on 4 vCPUs (AMD EPYC).", "Our DFT code, r²SCAN single point (24 atoms, 80 k-points): 11 s on 16 vCPUs (AMD EPYC).", "Our DFT code, r²SCAN relaxation (24 atoms, 18 k-points, 5 steps): 10 s on 16 vCPUs (AMD EPYC).", "Our DFT code, r²SCAN single point with band energies (24 atoms, 18 k-points, bands at 48 k-points): 13 s on 16 vCPUs (AMD EPYC).", "Our DFT code, r²SCAN single point with band energies (24 atoms, 18 k-points, bands at 11 k-points): 16 s on 4 vCPUs (AMD EPYC).", "Our DFT code, r²SCAN+SOC single point with band energies (24 atoms, 18 k-points, bands at 12 k-points): 17 s on 16 vCPUs (AMD EPYC).", "Together these used 16 vCPU-minutes."]}}